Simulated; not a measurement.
{"film": "amorphous Ga–Zn oxide (Ga:Zn = 5:1)", "defect": "one H in an oxygen vacancy", "method": "Plane-wave PAW DFT in VASP 6.6.1, with the potentials In_d, Ga_d_GW, Zn, O and H, at 450 eV, in a periodic amorphous cell of about 72 metal atoms, made self-consistent at the one k-point (¼, ¼, ¼). Each run begins with a rough one in PBEsol, which in a charged cell gives a BRMIX warning, as it starts from neutral atoms. Every run is a single point at a structure that r²SCAN relaxed in our DFT code, in a cell that a learned potential had quenched. A defect's structure is a minimum from a search about one site. It needn't be the lowest there, nor its charge the stable one. The cell has one defect for about 100 O, and a uniform background cancels any charge. Its O are matched to the perfect film's by the least movement, which also names any vacant site, and a distance from the defect is from the nearest of that site and its H. r²SCAN and LAK are meta-GGAs, and HSE06 is a screened hybrid. A shift is a core electron's binding energy, as XPS sees it, less its element's mean in the perfect cell. An initial-state shift has no hole, and is that of the depth of r²SCAN's 1s level, for the metals too. A shift with the hole comes from the cost in total energy of taking an electron from one atom's O 1s, In 3d, Ga 2p or Zn 2p shell and out of the cell, while the valence electrons relax, without spin, and the atoms and the other core electrons are held. That cost less the 1s level's depth is set against its mean over eight O, or two atoms of that metal, drawn at random from the perfect cell, and the difference is added to the initial-state shift. A defect's cell is aligned with the perfect one on the levels of the half of the atoms that lie furthest from the defect. The atoms described are any hydroxyl's O, the nearest metal to any H on metal and, where electrons are trapped, the nearby metal or pair of metals whose spheres gain most s electrons in r²SCAN. Beside an H, those must also match the metals that hold the electrons in our DFT code. If that leaves no O or no metal, the most changed one is added, which is that within 4 Å whose 1s level the defect moves most, up or down. In, Ga and Zn count as bonded to O within 2.65, 2.35 and 2.5 Å, and to H within 2.45, 2.2 and 2.25, and H to O within 1.3.", "film's_making": "The film is modelled by 8 cubic, periodic and stoichiometric cells of 174 atoms, with no surface and no hydrogen of their own. A learned potential cooled each from a melt, at 10 K/ps from 1,900 to 700 K, at no pressure. r²SCAN relaxed the cells to zero pressure, though a cube keeps a shear stress of about 1 GPa, and aged them: it put a vacancy (neutral, and +2) or a proton at each O, or a hydride beside each metal atom, relaxed, undid that and relaxed again, and kept any form that was over 0.04 eV lower with no O–O or metal–metal bond. A wider search can still find lower ones. A sputtered or ALD film isn't made so, and its structure may differ.", "known_errors": "An initial-state shift can have the wrong sign beside a defect: in our first 450 or so defects, r²SCAN's hole added 0.4 to 1.0 eV at a hydroxyl, and took 0.3 to 1.0 eV from a metal with trapped electrons, 0.2 ± 0.1 from a hydride's metal and 0.1 ± 0.2 from an O beside a vacancy. Beside a charged defect that was alone, with no free carriers, the shifts would be roughly 0.2 eV higher for each positive charge and lower for each negative one, which can be 100% of them, and that isn't added. The few drawn atoms leave the zero of the shifts with a hole unsure by about 0.04 eV, or 8% of a shift of 0.5 eV. In five defects' cells, a cutoff of 600 eV or four k-points moved r²SCAN's shifts by at most 0.01 eV, or 2% of their mean size. Between gases, such shifts were within about 5% of those of PySCF with all electrons, though each metal had only two or three gases. No larger cell was tried, and no second code has repeated a film.", "lab_check": "Against hydroxyls' measured O 1s shifts in eight crystalline hydroxides and oxyhydroxides, r²SCAN's were 14% (0.16 eV) off on average, mostly too small, which passes our bar of 25%. LAK's and HSE06's were 12% off. In amorphous InGaZnO₄, ZnGa₂O₄ and ZnAl₂O₄, seven separations of O 1s from a metal's line, less the same in that metal's own oxide, were 92% (0.23 eV) off in r²SCAN, which misses that bar, though the sources themselves scatter by 0.1 to 0.3 eV. The shifts of metal–metal bonds in GaSe and InSe had the right sign and were 33% too small, but are too few for a test. No shift at a vacancy or a hydride was checked.", "series": "XPS shifts: single H atoms in oxygen vacancies in amorphous Ga–Zn oxide (Ga:Zn = 5:1)", "cell": {"name": "cell 4, site 165", "atoms_with_no_defect": "Ga60 Zn12 O102", "side_Å": 12.78, "film's_density_g/cm³": 5.2}, "charge": "−1", "hydrogen_is": "H on metal", "metals_about_the_vacant_site_in_the_perfect_film": "Ga3", "atoms_within_4_Å_of_the_defect_or_described_below,_by_their_numbers_in_this_cell,_xyz_in_Å": "the vacant site: 0.08 -0.13 0.23; H 173: 0.00 0.00 0.00; Ga 28: -1.29 0.96 0.19; Ga 43: 1.73 0.31 -0.38; O 159: 2.02 -0.59 1.41; O 95: -0.25 -2.37 1.03; Ga 40: 0.48 -1.38 2.36; O 94: 1.15 0.88 -2.10; O 89: -2.75 -0.16 0.35; O 110: -0.85 2.28 1.37; O 73: -1.39 2.06 -1.29; O 162: 2.00 1.93 0.52; O 153: -0.52 0.10 3.28; Ga 33: 0.71 -3.39 -0.22; O 82: 3.21 -0.68 -0.95; Ga 0: -0.19 2.01 -2.81; O 134: 1.50 -2.65 -1.84; O 79: -2.52 -1.22 -2.49; Zn 66: 0.69 3.46 1.41; Zn 69: 3.19 0.91 2.21; Ga 5: -3.66 -0.46 -1.25; Ga 20: 1.71 -2.42 4.04", "about_this_form": ["Its H is bonded as at charge +1, and metals nearby trap the two further electrons. Except in Ga-rich films with no In, such forms nearly always lie over their site's form at +1 in HSE06, even with the Fermi level at the conduction edge."], "atoms": [{"line": "O 1s of atom 134", "is": "the most changed O within 4 Å", "neighbours_(and_how_many_O_each_metal_has)": "Ga at 1.82 Å (4 O), Ga at 1.91 Å (5 O), Ga at 1.95 Å (5 O)", "from_the_defect_Å": 3.56, "in_the_perfect_film": "Ga at 1.75 Å (4 O), Ga at 1.79 Å (5 O)", "moved_from_there_Å": 0.32, "initial-state_shift_in_r²SCAN_eV": -0.38, "of_which_the_change_from_the_perfect_film_eV": 1.12, "shift_with_the_hole_eV": {"r²SCAN": -0.29, "LAK": -0.27, "HSE06": -0.28}}, {"line": "Ga 2p of atom 28", "is": "the nearest metal to an H on metal", "neighbours": "O at 1.82, 1.84 and 1.85 Å; H at 1.62 Å; nearest metal Ga at 3.11 Å", "from_the_defect_Å": 1.62, "in_the_perfect_film": "O at 1.82, 1.83, 1.84 and 1.86 Å; nearest metal Ga at 3.04 Å", "moved_from_there_Å": 0.11, "initial-state_shift_in_r²SCAN_eV": 0.17, "of_which_the_change_from_the_perfect_film_eV": 0.15, "shift_with_the_hole_eV": {"r²SCAN": -0.05, "LAK": -0.07, "HSE06": -0.04}}, {"line": "Ga 2p of atom 20", "is": "a metal with a share of the trapped electrons", "neighbours": "O at 1.83, 1.87 and 1.89 Å; nearest metal Ga at 2.32 Å", "from_the_defect_Å": 4.73, "in_the_perfect_film": "O at 1.80, 1.84, 1.87 and 1.88 Å; nearest metal Ga at 2.91 Å", "moved_from_there_Å": 0.33, "s_electrons_gained_in_r²SCAN": 0.12, "initial-state_shift_in_r²SCAN_eV": -0.75, "of_which_the_change_from_the_perfect_film_eV": -0.48, "shift_with_the_hole_eV": {"r²SCAN": -1.12, "LAK": -1.19, "HSE06": -1.19}}, {"line": "Ga 2p of atom 40", "is": "a metal with a share of the trapped electrons", "neighbours": "O at 1.81, 1.98 and 2.02 Å; nearest metal Ga at 2.32 Å", "from_the_defect_Å": 2.51, "in_the_perfect_film": "O at 1.82, 1.82, 1.84 and 1.89 Å; nearest metal Ga at 2.91 Å", "moved_from_there_Å": 0.77, "s_electrons_gained_in_r²SCAN": 0.11, "initial-state_shift_in_r²SCAN_eV": -0.25, "of_which_the_change_from_the_perfect_film_eV": -0.37, "shift_with_the_hole_eV": {"r²SCAN": -0.63, "LAK": -0.68, "HSE06": -0.68}}], "other_atoms_within_4_Å": {"columns": "the atom (and its neighbours), its distance from the defect in Å, its initial-state shift in r²SCAN, and the change in that from the perfect film, in eV", "rows": ["Ga 43 (4 O and 1 H, was 4 O) 1.79 0.18 0.30", "O 159 (Ga3Zn, was Ga2Zn) 2.32 0.00 0.43", "O 95 (Ga2, was Ga3) 2.40 -1.10 -1.04", "O 94 (Ga3) 2.55 -0.22 0.01", "O 89 (Ga2Zn) 2.78 0.17 -0.06", "O 110 (Ga2Zn) 2.79 -0.15 -0.24", "O 73 (Ga3) 2.80 -0.13 -0.11", "O 162 (Ga2Zn2, was Ga2Zn) 2.83 -0.02 0.22", "O 153 (Ga3) 3.12 0.38 -0.58", "Ga 33 (5 O) 3.35 -0.53 -0.55", "O 82 (Ga3) 3.39 -0.34 -0.14", "Ga 0 (5 O) 3.46 -0.24 0.08", "O 79 (Ga2Zn) 3.75 -0.21 -0.21", "Zn 66 (4 O) 3.80 0.19 -0.19", "Zn 69 (5 O, was 4 O) 3.83 -0.11 0.07", "Ga 5 (4 O) 3.90 -0.12 -0.08"]}, "initial-state_shifts_in_r²SCAN_of_the_cell's_101_O": {"mean_change_from_the_perfect_film_of_the_11_within_4_Å_eV": -0.05, "greatest_eV": {"here": 0.98, "at_the_same_sites_in_the_perfect_film": 0.96}, "number_over_+0.8_eV": {"here": 1, "at_the_same_sites_in_the_perfect_film": 2}}, "rough_addition_to_the_shifts_beside_the_defect_if_it_were_alone,_with_no_background_or_free_carriers,_as_a_point_charge_in_the_film's_calculated_static_permittivity_eV": -0.24, "mean_seconds_for_one_hole_on_16_vCPUs,_with_the_last_two_starting_from_r²SCAN's_orbitals": {"the start in PBEsol": 315, "r²SCAN": 416, "LAK": 418, "HSE06": 3230}, "run_times": ["r²SCAN ground state, with core levels and field gradients, in VASP, 2 runs (174 atoms): 527 to 717 s each on 16 vCPUs (AMD EPYC, Intel Xeon).", "single points with a core hole in r²SCAN, then LAK, then HSE06, in VASP, 4 runs (174 atoms): 3,889 to 5,038 s each on 16 vCPUs (AMD EPYC, Intel Xeon).", "LAK ground state, with core levels and field gradients, in VASP (174 atoms): 451 s on 16 vCPUs (Intel Xeon).", "HSE06 ground state, with core levels and field gradients, in VASP (174 atoms): 3,641 s on 16 vCPUs (AMD EPYC)."]}